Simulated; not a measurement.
{"formula": "RbK3Ag2Sb2", "space_group": "Pm", "property": "orbital make-up of the electronic states", "method": {"name": "r²SCAN+rVV10, with Löwdin's projections of the states", "program": "our DFT code", "known_error": "In our tests on 61 crystals, our DFT code and VASP agreed within 0.05 eV on a centre and 1 point on a share nine times in ten, but another choice of orbitals often changes a share by 10 to 60% of itself, and typically moves a centre by 0.1 eV, or by 0.3 for an early metal's d and 0.7 for a metal's p."}, "notes": ["Our DFT code projects the states on free atoms' orbitals, made orthogonal by Löwdin's method, and our own script averages over energy, so counts and shares are approximate.", "A shell's centre is the mean energy of the middle 80% of its filled states, over all its element's atoms, and its marks are the means around their 10% and 90% points. Its count includes its share of the bonds, so a formally empty shell has one too.", "The shares of the highest filled and the lowest empty state are means over any states that are degenerate with them. Those within 0.3 eV can differ, since a flatter band nearby can outweigh that state.", "These states are calculated without spin–orbit coupling, which would split Rb 4p and Sb 5p.", "The remaining notes are on the crystal's structure and ground state.", "The gap in r²SCAN+rVV10 is typically 20 to 30% too narrow, by our tests."], "caution": "Some of these results are doubtful; see the notes after them.", "values": {"filled_shells": {"Rb 4p": {"electrons_per_atom": 6.0, "centre_eV": -11.79, "lower_mark_eV": -11.8, "upper_mark_eV": -11.7}, "K 3p": {"electrons_per_atom": 6.0, "centre_eV": -14.59, "lower_mark_eV": -14.8, "upper_mark_eV": -14.5}, "Ag 4d": {"electrons_per_atom": 9.9, "centre_eV": -3.9, "lower_mark_eV": -4.4, "upper_mark_eV": -3.4}, "Sb 5s": {"electrons_per_atom": 1.7, "centre_eV": -8.15, "lower_mark_eV": -8.6, "upper_mark_eV": -5.4}, "Sb 5p": {"electrons_per_atom": 4.5, "centre_eV": -0.89, "lower_mark_eV": -3.1, "upper_mark_eV": -0.2}}, "shares_within_0.3_eV_of_the_valence_band_top_percent": {"Sb 5p": 84, "Ag 4d": 6, "the rest": 10}, "shares_within_0.3_eV_of_the_conduction_band_bottom_percent": {"Sb 5p": 7, "Sb 5s": 1, "Ag 4d": 1, "the rest": 92}, "shares_of_the_highest_filled_state_percent": {"Sb 5p": 86, "Ag 4d": 6, "the rest": 8}, "shares_of_the_lowest_empty_state_percent": {"Sb 5p": 1, "Sb 5s": 1, "the rest": 98}}, "structure": {"cell": {"a": 6.56, "b": 6.246, "c": 6.87, "beta": 103.38}, "sites": [["Rb", "1a", 0, 0, 0], ["K", "1a", 0.3507, 0, 0.6641], ["K", "1b", 0.0692, 0.5, 0.3552], ["K", "1b", 0.7209, 0.5, 0.6909], ["Ag", "2c", 0.5384, 0.2504, 0.1785], ["Sb", "1a", 0.7931, 0, 0.4493], ["Sb", "1b", 0.2802, 0.5, 0.9099]], "relaxed_in": "r²SCAN+rVV10", "starting_structure": "a calculated one from the Open Quantum Materials Database"}, "ground_state": {"method": "r²SCAN+rVV10", "program": "our DFT code", "energy_above_hull_meV_per_atom": 3, "magnetic_order": "none"}, "notes_on_the_results": {"notes": ["Energies are from the valence-band top, and states are counted down to −12 eV, or −17 for Rb 4p, K 3p, Sb 5s and Sb 5p. A shell may have gaps between its marks, so its centre is a mean and needn't be a level. Weight in a distant band can pull a mark far out, and the centre too.", "The highest energy at which Rb 4p holds most of the states is −11.73 eV, and the next band begins 2.95 eV above that. The highest energy at which K 3p holds most of the states is −14.43 eV, and the next band begins 2.60 eV above that.", "The rest of the states lies in shells that aren't named, such as most elements' outer s, or in no orbital, as between the atoms. At the conduction-band bottom it is so large that the named shells are a poor description. Most metals' empty p shells aren't projected on, so their neighbours' counts and shares take in part of that weight."]}, "run_times": {"this_property": ["Our DFT code, r²SCAN+rVV10 single point with density of states (8 atoms, 4×4×4 k-mesh, 9×9×9 k-mesh for the density of states): 66 s on 16 vCPUs (Intel Xeon)."]}}